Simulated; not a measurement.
{"formula": "C26H18Cl6FeN10S2", "space_group": "P-1", "property": "relaxed structure and formation energy", "method": {"name": "r²SCAN+rVV10", "program": "dft", "known_error": "On molecular and organic crystals with hydrogen in our tests, none with a Hubbard U, it put 14 formation energies 0.1 eV per atom below their measured enthalpies, and made volumes 5% too small, on average. Its competing phases and elements may have used any of our builds. Put on one zero, their energies agreed within 0.13 meV per atom in nine of ten, but about one magnetic run in fifty ended in another state."}, "notes": ["The hull is built from a list of measured and predicted phases of these elements, in the same method. Most of those were relaxed by a learned potential and then loosely by DFT, which in a few left the potential's cell as it was.", "In our tests the cohesive energies of 22 transition metals missed by 0.4 eV per atom on average, and a compound carries its elements' errors in proportion.", "The formation energy leaves out zero-point energy, which matters with so much hydrogen.", "The cohesive energy is relative to free atoms, and not to free molecules.", "An organic compound can lie far above the hull and still keep, since its bonds change only over high barriers.", "The groups are judged by their atoms' distances, and leave out bonds to metals.", "A label such as C1 counts that element's sites, in the structure's order.", "Our list of phases has no other structure of this formula, so none was compared."], "caution": "Some of these results are doubtful; see the notes after them.", "structure": {"cell": {"a": 8.327, "b": 8.174, "c": 11.272, "alpha": 87.06, "beta": 83.21, "gamma": 75.42}, "sites": [["Fe", "1a", 0, 0, 0], ["C", "2i", 0.0945, 0.2549, 0.8112], ["C", "2i", 0.0857, 0.1555, 0.213], ["C", "2i", 0.1881, 0.1705, 0.2983], ["C", "2i", 0.2483, 0.4511, 0.0851], ["C", "2i", 0.2927, 0.7629, 0.5514], ["C", "2i", 0.3089, 0.5143, 0.1805], ["C", "2i", 0.2957, 0.9511, 0.1152], ["C", "2i", 0.3521, 0.3315, 0.0117], ["C", "2i", 0.3369, 0.8427, 0.0145], ["C", "2i", 0.3495, 0.0691, 0.2917], ["C", "2i", 0.4047, 0.9579, 0.1984], ["C", "2i", 0.4709, 0.4552, 0.2029], ["C", "2i", 0.481, 0.7284, 0.9655], ["N", "2i", 0.0609, 0.1673, 0.8913], ["N", "2i", 0.1361, 0.0475, 0.123], ["N", "2i", 0.2131, 0.8425, 0.947], ["N", "2i", 0.2653, 0.7365, 0.8587], ["N", "2i", 0.4281, 0.6662, 0.8696], ["H", "2i", -0.0403, 0.2334, 0.2156], ["H", "2i", 0.1186, 0.4989, 0.0702], ["H", "2i", 0.1401, 0.2613, 0.3685], ["H", "2i", 0.2271, 0.6101, 0.2373], ["H", "2i", 0.292, 0.6838, 0.6318], ["H", "2i", 0.3067, 0.283, 0.9383], ["H", "2i", 0.4313, 0.0757, 0.3581], ["H", "2i", 0.47, 0.1234, 0.809], ["H", "2i", 0.528, 0.4997, 0.2721], ["S", "2i", 0.1381, 0.3805, 0.7022], ["Cl", "2i", 0.1512, 0.7141, 0.4614], ["Cl", "2i", 0.2306, 0.9761, 0.5951], ["Cl", "2i", 0.4991, 0.7169, 0.4759]], "relaxed_in": "r²SCAN+rVV10", "before_relaxation": {"source": "a measured one from the Crystallography Open Database", "space_group": "P-1", "cell": {"a": 8.334, "b": 8.652, "c": 11.689, "alpha": 89.11, "beta": 81.61, "gamma": 77.8}, "sites": [["Fe", "1a", 0, 0, 0], ["C", "2i", 0.1074, 0.2536, 0.8107], ["C", "2i", 0.1326, 0.1358, 0.2089], ["C", "2i", 0.2367, 0.1416, 0.2895], ["C", "2i", 0.2493, 0.4675, 0.0883], ["C", "2i", 0.265, 0.7656, 0.5611], ["C", "2i", 0.3059, 0.5211, 0.1848], ["C", "2i", 0.3211, 0.9334, 0.1063], ["C", "2i", 0.3464, 0.3525, 0.0166], ["C", "2i", 0.3539, 0.8288, 0.0056], ["C", "2i", 0.3865, 0.0378, 0.2766], ["C", "2i", 0.4306, 0.9327, 0.1842], ["C", "2i", 0.4582, 0.4592, 0.2084], ["C", "2i", 0.4921, 0.7149, 0.9588], ["N", "2i", 0.0719, 0.1722, 0.8851], ["N", "2i", 0.1712, 0.0351, 0.1195], ["N", "2i", 0.2356, 0.8333, 0.9375], ["N", "2i", 0.2856, 0.7318, 0.8501], ["N", "2i", 0.4431, 0.6591, 0.8633], ["H", "2i", 0.0301, 0.2059, 0.2176], ["H", "2i", 0.1428, 0.512, 0.0733], ["H", "2i", 0.2058, 0.2141, 0.3508], ["H", "2i", 0.2369, 0.6004, 0.2326], ["H", "2i", 0.26, 0.716, 0.636], ["H", "2i", 0.308, 0.3185, 0.9526], ["H", "2i", 0.4589, 0.038, 0.3301], ["H", "2i", 0.4672, 0.1378, 0.8254], ["H", "2i", 0.4966, 0.4951, 0.2718], ["S", "2i", 0.1568, 0.371, 0.7077], ["Cl", "2i", 0.136, 0.7002, 0.4765], ["Cl", "2i", 0.2047, 0.9677, 0.5903], ["Cl", "2i", 0.474, 0.7195, 0.4914]]}}, "values": {"formation_energy_eV_per_atom": -0.006, "energy_above_hull_meV_per_atom": 353, "cohesive_energy_eV_per_atom": 4.92, "band_gap_eV": 1.39, "gap_is_direct": true, "least_direct_gap_eV": 1.39, "density_g_per_cm3": 1.81, "volume_Å3_per_atom": 11.7, "magnetic_order": "none", "list_of_orders": [{"order": "spins opposed in none of the Fe–Fe pairs at 8.17 Å, all at 8.33 Å and all at 11.27 Å (3.4 μB on Fe)", "energy_meV_per_magnetic_atom": -1.1}, {"order": "spins opposed in none of the Fe–Fe pairs at 8.17 Å, all at 8.33 Å and none at 11.27 Å (3.4 μB on Fe)", "energy_meV_per_magnetic_atom": -1.0}, {"order": "spins opposed in all of the Fe–Fe pairs at 8.17 Å, none at 8.33 Å and all at 11.27 Å (3.4 μB on Fe)", "energy_meV_per_magnetic_atom": -1.0}, {"order": "spins opposed in all of the Fe–Fe pairs at 8.17 Å, all at 8.33 Å and none at 11.27 Å (3.4 μB on Fe)", "energy_meV_per_magnetic_atom": -0.2}, {"order": "parallel spins (3.4 μB on Fe)", "energy_meV_per_magnetic_atom": 0}], "covalent_groups_of_non_metals_per_formula_unit": {"CNS": 2, "C11H8N4": 2, "CHCl3": 2}, "dimensions_of_bonding": 0, "is_polar": false, "nearest_neighbours_Å": {"C–H": 1.08, "C–N": 1.18, "N–N": 1.31, "C–S": 1.63, "C–Cl": 1.77, "Fe–N": 1.91}, "neighbours": {"Fe": "6 N (2 at 1.91, 2 at 1.96 and 2 at 2.00 Å) [FeN₆ octahedron, angles 81 to 99°]", "C1": "1 N at 1.18 Å and 1 S at 1.63 Å (N–C–S 179°)", "C2 and C12": "1 H at 1.08 Å, 1 N at 1.34 to 1.36 Å and 1 C at 1.36 to 1.39 Å (N–C–C 118 to 123°)", "C3, C4, C6, C8, C10 and C11": "1 H at 1.08 Å and 2 C at 1.36 to 1.41 Å (C–C–C 119 to 121°)", "C5": "1 H at 1.09 Å and 3 Cl (2 at 1.77 and 1 at 1.78 Å)", "C7, C9 and C13": "1 N at 1.35 to 1.38 Å and 2 C at 1.39 to 1.43 Å", "N1": "1 C at 1.18 Å and 1 Fe at 1.91 Å (C–N–Fe 170°)", "N2": "2 C at 1.34 and 1.36 Å (118° apart) and 1 Fe at 2.00 Å", "N3": "1 N at 1.31 Å, 1 C at 1.35 Å (N–N–C 111°) and 1 Fe at 1.96 Å", "N4": "2 N at 1.31 and 1.35 Å (106° apart)", "N5": "1 N at 1.35 Å and 2 C at 1.36 and 1.38 Å", "H1, H2, H3, H4, H5, H6, H7, H8 and H9": "1 C at 1.08 to 1.09 Å", "S": "1 C at 1.63 Å", "Cl1, Cl2 and Cl3": "1 C at 1.77 to 1.78 Å"}, "lowest_mixture_of_other_formulas": [{"formula": "C", "share_of_atoms": 0.413}, {"formula": "NH4Cl", "space_group": "P-43m", "share_of_atoms": 0.381, "formation_energy_eV_per_atom": -0.706, "structure_is_from": "the Materials Project"}, {"formula": "N2", "space_group": "P4_2/mnm", "share_of_atoms": 0.087, "formation_energy_eV_per_atom": -0.047, "structure_is_from": "the Materials Project"}, {"formula": "NH4FeCl4", "space_group": "I4_1/a", "share_of_atoms": 0.079, "formation_energy_eV_per_atom": -0.904, "structure_is_from": "OQMD"}, {"formula": "FeS2", "space_group": "Pnnm", "share_of_atoms": 0.024, "formation_energy_eV_per_atom": -0.57, "structure_is_from": "the Materials Project"}, {"formula": "S", "share_of_atoms": 0.016}], "energy_above_that_mixture_meV_per_atom": 353}, "measured": ["Measured at an unlisted temperature: a = 8.334 Å, b = 8.652 Å, c = 11.689 Å, α = 89.11°, β = 81.61° and γ = 77.80° (Inorganic Chemistry, 2003; COD 4313933). The relaxed volume is 9.5% smaller. In the measured cell, the relaxed fractional coordinates put the farthest atom 0.62 Å from its measured place. One Fe atom's 6 nearest N in the measured crystal lie at a mean of 2.18 Å, and in the relaxed one the same atoms lie at a mean of 1.96 Å. Either the calculation or the measurement may be at fault, since published coordinates are often much less sure than the cell."], "notes_on_the_results": {"notes": ["DFT reaches this structure both by itself and after a learned potential has taken the relaxation's first steps. No distortion of lower symmetry was looked for, except any that an order of spins or orbitals brings, so the crystal may be unstable against one.", "The crystal's relaxation moved far from the starting structure.", "Its volume ends 10% smaller than in the measured structure from which it began. The calculation leaves out thermal and zero-point expansion.", "An atom of Fe has a shortest bond of 1.91 Å, against 2.11 in the starting structure. So it may have ended in a lower spin state than the real crystal's, and then the structure, moments and gap aren't the real one's.", "The strongest bonds, judged by their lengths, form separate FeC₂₄N₁₀H₁₆S₂ and CHCl₃ groups, and the shortest contact between those is H–H at 2.18 Å. Between atoms other than H it is C–C at 3.23 Å.", "The formation energy is relative to ferromagnetic bcc Fe, graphite, N₂ molecules, H₂ molecules, orthorhombic S₈ and Cl₂ molecules.", "The FeS₂ in the mixture lies 7 meV per atom below its usual form, which is in space group Pa-3 (COD 7700358).", "This is the lowest state found from 19 collinear starts. The list's distances and energies, per Fe, are from rougher runs with fewer k-points, on one structure close to the final one. With the two compared states relaxed and with the full k-points, this state lies 492 meV per Fe below parallel spins. The list leaves out further states, from 0.0 up.", "Other spin states of Fe were relaxed from the one that is given, of a net 0 μB per Fe, with any net moment held. They kept its symmetry, so another distortion could lower them. The state of 2 μB lies 808 meV per Fe higher. Holding a net 4 μB per Fe in place of 0 costs 1.6 eV with no atom moved, so that wasn't relaxed.", "The band gap is direct, at the zone-boundary point k = (0.5, 0, 0.5). The valence bands are as high at the zone-boundary point k = (0.5, 0, 0), to within 0.01 eV. Here k is in the reciprocal axes of the conventional cell.", "In our tests on crystals of molecules, so narrow a gap in r²SCAN+rVV10 was typically 40 to 50% narrower than HSE06's."]}, "run_times": {"relaxation_and_ground_state": ["The learned potential PET-OMat, first guess at the structure, which DFT may not use (63 atoms): 94 s on 4 vCPUs (AMD EPYC).", "r²SCAN+rVV10 single point, 35 runs: from 12 s (63 atoms, 18 k-points, spin-polarised, light settings) to 3.1 min (63 atoms, 64 k-points, spin-polarised) on 16 vCPUs, summing to 33 min.", "r²SCAN+rVV10 relaxation, 14 runs: from 28 s (63 atoms, 32 k-points, spin-polarised, 2 steps) to 9.1 min (63 atoms, 24 k-points, spin-polarised, 20 steps) on 16 vCPUs, summing to 40 min.", "r²SCAN+rVV10 single point with band energies, 2 runs (63 atoms, 12 k-points): 30 s (bands at 31 k-points) and 40 s (bands at 95 k-points) on 16 vCPUs (Intel Xeon).", "Together these used 20 vCPU-hours."]}}